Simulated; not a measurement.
{"material": "a (001) superlattice of perovskite SrTiO₃ and SrZrO₃, with 3 and 1 planes of cations in turn, stress-free", "wanted": "its permittivity, soft modes and gap, as a capacitor's dielectric", "series": ["a (001) superlattice of perovskite SrTiO₃ and another oxide, with 3 and 1 planes of cations in turn, stress-free: that oxide changes", "a (001) superlattice of perovskite SrTiO₃ and SrZrO₃, stress-free: the number of planes of each changes", "a (hkl) superlattice of perovskite SrTiO₃ and SrZrO₃, with 3 and 1 planes of cations in turn, stress-free: the layers' plane changes"], "method": "Plane-wave PAW DFT in VASP 6.6.1 (a patched build, r10 and r13), at 0 K and without spin, in a neutral periodic cell, Sr₁₆Ti₁₂Zr₄O₄₈. It has a cutoff of 600 eV, mostly the GW potentials, a correction for Pulay stress, and 4 k-points, moved a quarter of a step off Γ. The learned potential PET-MAD searched for distortions from 34 shaken starts, and PBEsol relaxed its lowest 3 minima and went on from the lowest. Each functional relaxed the atoms and the lattice itself, and went on downhill wherever a vibration at Γ was unstable, alone or with a strain, whose stiffness was taken from the learned potential. So only distortions with this cell's period were tried. Force constants are by central differences: along all 237 directions in PBEsol, and along the soft and polar ones (30 in r²SCAN+rVV10 and 32 in the LDA) in the others, with PBEsol's between the rest. Optical permittivities and Born charges are by perturbation theory, which VASP doesn't have for meta-GGAs. So each permittivity that is labelled r²SCAN+rVV10 has that functional's structure and forces, but PBEsol's optical part and Born charges on that structure. For fields of 1 MV/cm, the atoms are relaxed at fixed strain under the field's forces on their zero-field Born charges, with the symmetry that the field leaves. Gaps are on a finer mesh through Γ. A hybrid's is for the r²SCAN+rVV10 structure, as PBEsol's gap there plus the hybrid's change from it on a coarse mesh. The dielectric-dependent hybrid is PBE0 with its share of exact exchange set to 1 over PBEsol's mean optical permittivity there. In the LDA the force constants and the relaxations in a field have a real-space grid twice as fine as the structure's, since the force on Zr is sensitive to it.", "definitions": "Permittivities are relative and at fixed strain, for one domain with classical ions at 0 K, and have no part from moving walls, hopping defects or carriers. a, b and c are the conventional axes of the ideal perovskite structure, as this cell deforms them. Where it shears them, values along a, b and c are along the three perpendicular directions that lie nearest to them. A mean is a third of the trace. A numerical range is for every force constant being 0.1 eV/Å² stiffer or softer, and a permittivity is given as over a value where a direction that carries a dipole is too flat to resolve. The permittivity between two fields is the change in electric displacement over the change in field, each applied to the relaxed cell. An axis's soft mode is the lowest transverse vibration that gives at least a tenth of the ions' permittivity along it, or else the one that gives most. Where several give about a tenth, a slight change in the forces can change which that is. A negative frequency is an imaginary one. A polar distortion is one that allows a polarisation which the ions on their ideal sites wouldn't, and may be only a dopant's off-centring. Shifts are from the nearest ideal sites, less the anions' mean shift. Their polarisation has no part from the electrons, and includes that of the atoms that move around a dopant or vacancy, which isn't ferroelectricity. Space groups hold within 0.012 Å, and coordinations are Hoppe's effective ones. A cell's framework is the bonds of the cations on Ti's sites, up to 1.3 times each one's mean length. The cell counts as its phase while it keeps most of the ideal framework's bonds, gains few others, and keeps roughly its shape, so it may be tilted, distorted, or rebuilt around a dopant.", "known_errors": ["Against measurements, where the first method is judged by marks that were set beforehand. In these checks alone, a cell with any polar distortion counts as having a 1/ε of 0, since none of the measured crystals is ferroelectric.", "1/ε of titanates and KTaO₃ at room temperature, in r²SCAN+rVV10, PBEsol and the LDA: 5 values are off by a mean 46%, 61% and 32%, or with signs −43%, −61% and −12% (mark 20%). That misses. Scored again afterwards, with each polar cell's own permittivity: 5 values are off by a mean 36%, 42% and 32%, or with signs −33%, −41% and −12%.", "1/ε of rutile, titanates and BaZrO₃ under 50 K, in r²SCAN+rVV10, PBEsol and the LDA: 6 values are off by a mean 32%, 49% and 31%, or with signs −27%, −49% and −2.7% (mark 20%). That misses.", "1/ε between undoped oxides or their axes, in r²SCAN+rVV10, PBEsol and the LDA: 20 changes are off by 23%, 24% and 26% of their mean size (mark 50%); the sign is right in 20, 20 and 20 of 20 (mark 80%). That passes. Scored again afterwards, with each polar cell's own permittivity: 20 changes are off by 24%, 26% and 26% of their mean size; the sign is right in 20, 19 and 20 of 20.", "Whether a crystal, alloy or strained film is ferroelectric when cold, in r²SCAN+rVV10, PBEsol and the LDA: it's right in 17, 15 and 17 of 19 (mark 80%). That passes.", "SrTiO₃'s permittivity between ±1 MV/cm at room temperature, from a fit that is probably extrapolated, and which of two directions in rutile a field lowers more, in r²SCAN+rVV10, PBEsol and the LDA: 1 value is off by 39%, 54% and 17%, or with signs 39%, 54% and 17% (mark 30%); the sign is right in 1, 1 and 1 of 1 (mark 100%). That misses.", "Undoped oxides' soft modes at room temperature, in r²SCAN+rVV10, PBEsol and the LDA: 11 values are off by a mean 17%, 27% and 15%, or with signs −14%, −27% and −9% (mark 15%). That misses.", "Undoped oxides' lattice constants at room temperature, in r²SCAN+rVV10, PBEsol and the LDA: 12 values are off by a mean 0.2%, 0.3% and 1.2%, or with signs −0.2%, −0.3% and −1.2% (mark 0.5%). That passes.", "Undoped oxides' optical permittivity, which for the first method is PBEsol's on its structure, in r²SCAN+rVV10, PBEsol and the LDA: 7 values are off by a mean 15%, 16% and 15%, or with signs 15%, 16% and 15% (mark 10%). That misses.", "Undoped oxides' gaps, mostly optical ones, in HSE06, the dielectric-dependent hybrid, r²SCAN+rVV10, PBEsol and the LDA: 18 values are off by a mean 8%, 6%, 29%, 42% and 40%, or with signs −2.6%, 3.0%, −29%, −42% and −40% (mark 10%); 11 changes are off by 38%, 20%, 38%, 48% and 43% of their mean size (mark 50%); the sign is right in 10, 11, 10, 9 and 10 of 11 (mark 80%). That passes.", "No superlattice has a check against measurements.", "Undoped SrTiO₃ is slightly ferroelectric here in r²SCAN+rVV10 and PBEsol, but not in the LDA, so a change that undoes this can raise its permittivity. The real crystal isn't polar even when cold, because of its ions' quantum motion, which is left out here.", "A ferroelectric cell's permittivity is that of one frozen domain. So a dopant or strain that makes it more polar can lower it here, and yet raise it at room temperature, by bringing the Curie point nearer. No such permittivity has a check against measurements.", "A finer k-mesh moved a soft mode's force constant by up to 0.1 eV/Å² in rutile, anatase and SrTiO₃, which is about 3% of a permittivity of 100, and 30% of one of 1,000. Equivalent axes can differ by as much. Four cases were repeated whole on finer meshes, which moved their gaps by under 1%.", "In the first 63 repeats in Quantum ESPRESSO, with other potentials, PBEsol's 1/ε differed by a median 3%. Soft crystals differed more: KTaO₃'s permittivity was about 330 here and 2,500 there, and BaO's 109 and 75.", "The learned potential slightly favours polar forms. Of the first 135 cells that were searched again from another seed, two ended lower, by 1 and 4 meV per formula unit. "], "doubts": ["Some of these results are doubtful; see the notes after them."], "static_permittivity_normal_to_the_layers": {"r²SCAN+rVV10": 89.2, "PBEsol": 101, "LDA": 98.8}, "static_permittivity_along_a_b_c": {"r²SCAN+rVV10": [101, 101, 89.2], "PBEsol": [87.2, 87.2, 101], "LDA": ["over 220", "over 220", 98.8]}, "mean_static_permittivity": {"r²SCAN+rVV10": 97.1, "PBEsol": 91.7, "LDA": "over 170"}, "principal_static_permittivities": {"r²SCAN+rVV10": [61.6, 90.1, 140], "PBEsol": [55.2, 102, 118], "LDA": [93.4, 199, "over 270"]}, "optical_permittivity_along_a_b_c": {"PBEsol on the r²SCAN+rVV10 structure": [5.58, 5.58, 5.73], "PBEsol": [5.53, 5.53, 5.7], "LDA": [5.73, 5.73, 5.78]}, "normal to the layers": {"static_permittivity's_numerical_range": {"r²SCAN+rVV10": [85.6, 93.4], "PBEsol": [95.0, 108], "LDA": [93.0, 108]}, "permittivity_between_fields_of_±1_MV_per_cm": {"r²SCAN+rVV10": 86.2, "PBEsol": 96.9, "LDA": 103}, "polarisation_gained_in_each_field_uC_per_cm2": {"r²SCAN+rVV10": [7.5, 7.59], "PBEsol": [8.19, 8.8], "LDA": [8.09, 9.93]}, "energy_stored_in_each_field_J_per_cm3": {"r²SCAN+rVV10": [3.66, 3.76], "PBEsol": [3.98, 4.36], "LDA": [3.95, 3.32]}}, "soft_mode_along_a_b_c_per_cm": {"r²SCAN+rVV10": [25, 25, 152], "PBEsol": [29, 29, 110], "LDA": [-14, -14, 88]}, "its_share_of_the_ions'_permittivity": {"r²SCAN+rVV10": [0.26, 0.26, 0.36], "PBEsol": [0.27, 0.27, 0.12], "LDA": [0.68, 0.68, 0.18]}, "the_cell's_lowest_and_highest_optical_vibration_per_cm": {"PBEsol": [29, 819]}, "gap_eV": {"r²SCAN+rVV10": 2.65, "PBEsol": 2.36, "LDA": 2.06, "HSE06": 3.78, "dielectric-dependent hybrid": 3.86}, "dielectric-dependent_hybrid's_share_of_exact_exchange": 0.178, "space_group": {"r²SCAN+rVV10": "Pc, with a polar distortion", "PBEsol": "Pc, with a polar distortion", "LDA": "Pc, with a polar distortion"}, "a_b_c_A": {"r²SCAN+rVV10": [3.95, 3.95, 3.955], "PBEsol": [3.949, 3.949, 3.94], "LDA": [3.902, 3.902, 3.913]}, "angles_deg": {"r²SCAN+rVV10": [90.1, 89.9, 90.0], "PBEsol": [90.1, 89.9, 90.0], "LDA": [90.1, 89.9, 89.9]}, "volume_per_formula_unit_A3": {"r²SCAN+rVV10": 61.71, "PBEsol": 61.43, "LDA": 59.59}, "mean_polar_shift_of_Ti_along_a_b_c_A": {"r²SCAN+rVV10": [-0.083, 0.083, 0.005], "PBEsol": [-0.094, 0.094, 0.009], "LDA": [-0.06, 0.06, 0.006]}, "polarisation_of_the_ions'_shifts_by_formal_charges_uC_per_cm2": {"r²SCAN+rVV10": 13.9, "PBEsol": 16.4, "LDA": 10.6}, "mean_angle_at_the_anions_that_join_octahedra_deg": {"r²SCAN+rVV10": 167.8, "PBEsol": 166.0, "LDA": 166.2}, "what_explains_them_in_r²SCAN+rVV10": {"by_element": {"Sr": {"mean_bond_A": 2.733, "shortest_bond_A": 2.519, "coordination": 10.7, "largest_shift_A": 0.19, "mean_PBEsol_born_charge_along_a_b_c_e": [2.53, 2.53, 2.57]}, "Ti": {"mean_bond_A": 1.949, "shortest_bond_A": 1.884, "coordination": 5.7, "largest_shift_A": 0.15, "mean_PBEsol_born_charge_along_a_b_c_e": [6.54, 6.54, 6.65]}, "Zr": {"mean_bond_A": 2.069, "shortest_bond_A": 2.046, "coordination": 6.0, "largest_shift_A": 0.03, "mean_PBEsol_born_charge_along_a_b_c_e": [6.06, 6.06, 6.89]}, "O": {"largest_shift_A": 0.57, "mean_PBEsol_born_charge_along_a_b_c_e": [-2.98, -2.98, -3.1]}}, "framework's_bonds": {"ideal": 96, "lost": 0, "new": 0}, "valence_edge": {"over_the_mean_potential_at_the_oxygen_cores_eV": 122.01, "elements'_shares": {"O": 0.98}}, "conduction_edge": {"over_the_mean_potential_at_the_oxygen_cores_eV": 124.66, "elements'_shares": {"Ti": 0.9, "O": 0.07}}}, "changes": {"from": "perovskite SrTiO₃, stress-free", "1000 over the mean static permittivity": {"r²SCAN+rVV10": 8.8, "PBEsol": 7.8, "LDA": 1.6, "methods_agree_on_the_sign": "yes", "note": "In the LDA this change is only an estimate, since a direction in this cell is too flat to resolve. With a force constant of 0.02 eV/Å² there, 1000 over that cell's permittivity is 3.1, but it could be from 0 to 5.7."}, "the gap, in eV": {"r²SCAN+rVV10": 0.27, "PBEsol": 0.24, "LDA": 0.08, "HSE06": 0.29, "dielectric-dependent hybrid": 0.44, "methods_agree_on_the_sign": "yes"}}, "r²SCAN+rVV10_structure": {"cell_A": [[7.901, -0.002, 0.004], [-0.002, 7.901, -0.004], [0.007, -0.007, 15.819]], "fractional_positions": {"Sr": "0.9987 0.9989 0.0116; 0.9959 0.0053 0.2535; 0.9936 0.0057 0.4969; 0.9966 0.0055 0.7389; 0.0011 0.5013 0.0116; 0.9947 0.5041 0.2535; 0.9943 0.5064 0.4969; 0.9945 0.5034 0.7389; 0.5011 0.0013 0.0116; 0.4947 0.0041 0.2535; 0.4943 0.0064 0.4969; 0.4945 0.0034 0.7389; 0.4987 0.4989 0.0116; 0.4959 0.5053 0.2535; 0.4936 0.5057 0.4969; 0.4966 0.5055 0.7389", "Ti": "0.2440 0.2562 0.1308; 0.2422 0.2579 0.3752; 0.2421 0.2584 0.6196; 0.2438 0.7560 0.1308; 0.2421 0.7578 0.3752; 0.2416 0.7579 0.6196; 0.7438 0.2560 0.1308; 0.7421 0.2578 0.3752; 0.7416 0.2579 0.6196; 0.7440 0.7562 0.1308; 0.7422 0.7579 0.3752; 0.7421 0.7584 0.6196", "Zr": "0.2502 0.2496 0.8751; 0.2504 0.7498 0.8751; 0.7504 0.2498 0.8751; 0.7502 0.7496 0.8751", "O": "0.2643 0.2597 0.0082; 0.0042 0.2515 0.1253; 0.2485 0.9958 0.1253; 0.2427 0.2332 0.2529; 0.0042 0.2458 0.3808; 0.2542 0.9958 0.3808; 0.2670 0.2573 0.4970; 0.0038 0.2558 0.6131; 0.2442 0.9962 0.6131; 0.2419 0.2335 0.7415; 0.0009 0.1805 0.8808; 0.3195 0.9991 0.8808; 0.2403 0.7357 0.0082; 0.0043 0.7425 0.1366; 0.2575 0.4957 0.1366; 0.2668 0.7573 0.2529; 0.0042 0.7495 0.3691; 0.2505 0.4958 0.3691; 0.2427 0.7330 0.4970; 0.0037 0.7410 0.6247; 0.2590 0.4963 0.6247; 0.2665 0.7581 0.7415; 0.0009 0.8176 0.8685; 0.1824 0.4991 0.8685; 0.7403 0.2357 0.0082; 0.5043 0.2425 0.1366; 0.7575 0.9957 0.1366; 0.7668 0.2573 0.2529; 0.5042 0.2495 0.3691; 0.7505 0.9958 0.3691; 0.7427 0.2330 0.4970; 0.5037 0.2410 0.6247; 0.7590 0.9963 0.6247; 0.7665 0.2581 0.7415; 0.5009 0.3176 0.8685; 0.6824 0.9991 0.8685; 0.7643 0.7597 0.0082; 0.5042 0.7515 0.1253; 0.7485 0.4958 0.1253; 0.7427 0.7332 0.2529; 0.5042 0.7458 0.3808; 0.7542 0.4958 0.3808; 0.7670 0.7573 0.4970; 0.5038 0.7558 0.6131; 0.7442 0.4962 0.6131; 0.7419 0.7335 0.7415; 0.5009 0.6805 0.8808; 0.8195 0.4991 0.8808"}}, "notes_on_the_results": {"doubts": ["In r²SCAN+rVV10, PBEsol and the LDA the cell is polar, so its permittivity may be a frozen ferroelectric's, and far from that at room temperature.", "In r²SCAN+rVV10 and the LDA a vibration is so flat that the space group, and the directions of any tilts or polarisation, aren't settled."]}, "run_times": ["a search with the learned potential PET-MAD, 3 runs (20 to 80 atoms): 70 to 551 s each on 16 vCPUs (AMD EPYC, Intel Xeon).", "PBEsol relaxation in VASP, 7 runs (80 atoms): 779 to 1,758 s each on 32 vCPUs (AMD EPYC, Intel Xeon).", "PBEsol forces on displaced atoms in VASP, 16 runs (80 atoms): 1,973 to 3,914 s each on 32 vCPUs (AMD EPYC, Intel Xeon).", "r²SCAN+rVV10 relaxation in VASP, 2 runs (80 atoms): 3,299 to 3,676 s each on 32 vCPUs (AMD EPYC).", "PBEsol permittivity and Born charges by perturbation theory in VASP, 2 runs (80 atoms): 8,054 to 11,165 s each on 32 vCPUs (AMD EPYC).", "r²SCAN+rVV10 forces on displaced atoms in VASP, 15 runs (80 atoms): 1,179 to 2,599 s each on 32 vCPUs (AMD EPYC, Intel Xeon).", "LDA relaxation in VASP, 3 runs (80 atoms): 640 to 1,665 s each on 32 vCPUs (AMD EPYC, Intel Xeon).", "LDA forces on displaced atoms in VASP, 9 runs (80 atoms): 834 to 4,299 s each on 32 vCPUs (AMD EPYC, Intel Xeon).", "r²SCAN+rVV10 relaxation under constant forces in VASP, 2 runs (80 atoms): 3,888 to 4,428 s each on 32 vCPUs (AMD EPYC, Intel Xeon).", "r²SCAN+rVV10 levels on a fine mesh in VASP (80 atoms): 3,514 s on 32 vCPUs (AMD EPYC).", "PBEsol relaxation under constant forces in VASP, 3 runs (80 atoms): 973 to 1,659 s each on 32 vCPUs (AMD EPYC).", "PBEsol levels on a fine mesh in VASP, 2 runs (80 atoms): 1,715 to 1,923 s each on 32 vCPUs (AMD EPYC).", "LDA permittivity and Born charges by perturbation theory in VASP (80 atoms): 10,271 s on 32 vCPUs (Intel Xeon).", "LDA relaxation under constant forces in VASP, 5 runs (80 atoms): 1,029 to 2,603 s each on 32 vCPUs (AMD EPYC, Intel Xeon).", "LDA levels on a fine mesh in VASP (80 atoms): 2,420 s on 32 vCPUs (AMD EPYC).", "HSE06 single point in VASP, 3 runs (20 to 80 atoms): 371 to 6,429 s each on 32 vCPUs (AMD EPYC, Intel Xeon).", "dielectric-dependent hybrid single point in VASP (80 atoms): 6,111 s on 32 vCPUs (AMD EPYC).", "PBEsol relaxation in VASP, 4 runs (20 atoms): 110 to 316 s each on 16 vCPUs (AMD EPYC).", "PBEsol forces on displaced atoms in VASP, 4 runs (20 atoms): 511 to 1,289 s each on 16 vCPUs (AMD EPYC, Intel Xeon).", "r²SCAN+rVV10 relaxation in VASP, 3 runs (20 atoms): 293 to 1,237 s each on 16 vCPUs (AMD EPYC).", "PBEsol permittivity and Born charges by perturbation theory in VASP, 2 runs (20 atoms): 721 to 1,308 s each on 16 vCPUs (AMD EPYC).", "r²SCAN+rVV10 forces on displaced atoms in VASP, 5 runs (20 atoms): 593 to 840 s each on 16 vCPUs (AMD EPYC, Intel Xeon).", "LDA relaxation in VASP, 2 runs (20 atoms): 265 to 856 s each on 16 vCPUs (AMD EPYC).", "LDA forces on displaced atoms in VASP, 4 runs (20 atoms): 135 to 689 s each on 16 vCPUs (AMD EPYC).", "PBEsol levels on a fine mesh in VASP, 2 runs (20 atoms): 176 to 223 s each on 16 vCPUs (AMD EPYC)."]}